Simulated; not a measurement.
{"formula": "Na3LiP2O7", "space_group": "C222_1", "property": "piezoelectric response", "method": {"name": "r²SCAN, from the Berry phases and stresses of strained cells, the Born charges and the vibrations at Γ, at 0 K", "program": "dft", "known_error": "In our tests of r²SCAN on three crystals like wurtzite, d₃₃ was 2 to 20% from the measured one, and a soft crystal's coefficients, or those whose electrons' and atoms' parts largely cancel, can be much further off."}, "notes": ["The coefficients are the independent ones of one domain, in Voigt's notation, with x along a and y in the plane of a and b. e is for a held strain, and d for a free crystal. Both change sign in the inverted crystal.", "The remaining notes are on the crystal's structure and ground state.", "The gap in r²SCAN is typically 20 to 30% too narrow, by our tests."], "caution": "Some of these results are doubtful; see the notes after them.", "values": {"largest_longitudinal_e_C_per_m2": 0.01, "largest_longitudinal_d_pC_per_N": null, "largest_shear_d_pC_per_N": null, "size_of_hydrostatic_d_pC_per_N": 0.0, "largest_longitudinal_g_mV_m_per_N": null, "largest_thickness_coupling_k2_percent": 0.0, "largest_shear_thickness_coupling_k2_percent": 2.1, "largest_clamped_film_e31f_C_per_m2": null, "largest_harvesting_figure_GPa": null, "e_C_per_m2": {"e14": -0.06, "e25": -0.3, "e36": 0.4}, "d_pC_per_N": null, "elastic_constants_GPa": {"C11": 109, "C12": 38.0, "C13": 34.8, "C22": 87.0, "C23": 21.6, "C33": 104, "C44": 18.4, "C55": 40.1, "C66": 22.6}}, "structure": {"cell": {"a": 5.485, "b": 9.108, "c": 12.2}, "sites": [["Na", "4a", 0.1544, 0, 0], ["Na", "8c", 0.1271, 0.3268, 0.8802], ["Li", "4b", 0, 0.0399, 0.25], ["P", "8c", 0.1419, 0.3326, 0.1481], ["O", "4b", 0, 0.4097, 0.25], ["O", "8c", 0.0429, 0.3254, 0.4442], ["O", "8c", 0.147, 0.0621, 0.6276], ["O", "8c", 0.227, 0.1821, 0.1871]], "relaxed_in": "r²SCAN", "starting_structure": "a calculated one from the Materials Project"}, "ground_state": {"method": "r²SCAN", "program": "dft", "energy_above_hull_meV_per_atom": 0, "magnetic_order": "none"}, "notes_on_the_results": {"notes": ["Strain coefficients, for a free crystal, as calculated but too unsure to count: d₁₄ = −3.4, d₂₅ = −7.5 and d₃₆ = 17.5 pC/N.", "The longitudinal e is largest in size along (x, y, z) = (0.58, 0.58, 0.58), at +0.01 C/m². Of that, +0.14 comes from the electrons with the atoms held, and −0.13 from the atoms' shifts, to which the vibration at 953 cm⁻¹ (75% O and 24% P, by kinetic energy) gives −0.07.", "A plate's most nearly longitudinal thickness vibration has a coupling k² of under 0.1%, however the plate is cut. A shear thickness vibration's k² is up to 2.1%, with the normal along (x, y, z) = (0.73, 0.00, 0.69). Its motion is along (x, y, z) = (0.00, 1.00, 0.00), with an e of 0.17 C/m² in size and a stiffness at zero field of 20.6 GPa. The static permittivity along that normal is 6.9.", "A clamped film's transverse coefficient e₃₁,f is too unsure to count as a result, since a small error in the forces would change it by more than a quarter.", "The strain coefficients d are too unsure to count one by one, since together they would change by more than a quarter with C₁₁, C₂₂, … C₆₆ each 1 GPa stiffer and the vibrations stiffer by their likely error. Most of that change comes from the vibrations, the lowest of which is at 58 cm⁻¹. So stiffened, the largest longitudinal d would be 0.1 pC/N, a plate's largest voltage coefficient g would be 2.3 mV m/N and the largest shear coefficient would be 11.2 pC/N. The crystal isn't polar, so an equal pressure on all sides gives no polarisation.", "Those oversensitive figures came out as follows: e₃₁,f 0.40 C/m², e₃₁,f²/ε 2.1 GPa, the largest longitudinal d 1.3 pC/N, a plate's largest g 19.0 mV m/N and the largest shear coefficient 17.5 pC/N.", "The electrons' and the atoms' parts largely cancel, so e and the figures that follow from it are rough."]}, "run_times": {"this_property": ["r²SCAN DFPT Γ-point phonons, permittivity and Born charges with their ground state (26 atoms, 30 k-points, further k-points of its own for the field's response): 64 s on 16 vCPUs (AMD EPYC).", "r²SCAN single point with Berry-phase polarisation, 7 runs (26 atoms, 50 k-points): 21 to 28 s each on 4 vCPUs (AMD EPYC), summing to 2.7 min.", "Together these used 28 vCPU-minutes."]}}